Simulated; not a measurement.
{"formula": "ReClF3", "space_group": "P-1", "property": "refractive index and optical absorption", "method": {"name": "r²SCAN+rVV10 by independent particles, moved to HSE06's gap, without excitons, local fields, phonons or spin–orbit coupling", "program": "dft", "known_error": "In our tests on 54 crystals with direct gaps over 1.2 eV, it missed the refractive index measured below the gap by 3% on average, while Abbe numbers were about a quarter too high, and absorption near the edge was often only half the measured."}, "notes": ["Local fields would lower the index and the absorption most for light polarised perpendicular to its chains. If p, d or f levels of Re form a band edge, spin–orbit coupling mixes them, which can brighten a weak or forbidden transition, though not one that parity forbids, and can shrink the spread between polarisations.", "The onsets share the error of HSE06's gap. We have no test on such crystals, and in our tests on other compounds of early transition metals HSE06 was usually wider than the measured gap, mostly an edge of absorption, by 0.4 to 1.0 eV.", "Coordinates of k are in the reciprocal axes of the conventional cell.", "The remaining notes are on the crystal's structure and ground state.", "The gap of a halide in r²SCAN+rVV10 is typically 25 to 35% too narrow, by our tests."], "caution": "Some of these results are doubtful; see the notes after them.", "structure": {"cell": {"a": 5.504, "b": 5.347, "c": 5.943, "alpha": 94.33, "beta": 103.42, "gamma": 89.03}, "sites": [["Re", "2i", 0.2031, 0.0485, 0.0707], ["Cl", "2i", 0.1767, 0.2616, 0.3961], ["F", "2i", 0.21, 0.3329, 0.9123], ["F", "2i", 0.3003, 0.7571, 0.2171], ["F", "2i", 0.3461, 0.8868, 0.8284]], "relaxed_in": "r²SCAN+rVV10", "starting_structure": "a guess, made by putting other elements into another crystal's structure, and relaxing or resizing it with learned potentials"}, "values": {"refractive_index_at_long_wavelengths": 2.09, "electronic_permittivity": 4.36, "refractive_index_at_589_nm": 2.22, "refractive_index_at_589_nm_by_polarisation": {"at 29° from b": 1.9, "at 41° from a": 2.19, "at 49° from a": 2.52}, "birefringence_at_long_wavelengths": 0.489, "birefringence_at_589_nm": 0.623, "abbe_number": null, "onset_of_direct_absorption_at_1_per_μm_eV": 2.56, "onset_above_band_gap_eV": 0.03, "onset_of_direct_absorption_at_10_per_μm_eV": 3.99, "direct_absorption_at_589_nm_per_μm": 0, "efficiency_of_an_ideal_solar_cell_0.5_μm_thick_by_direct_absorption_percent": 8.8}, "ground_state": {"method": "r²SCAN+rVV10", "program": "dft", "energy_above_hull_meV_per_atom": 1, "magnetic_order": "none"}, "notes_on_the_results": {"notes": ["Every transition is moved up by 1.00 eV, which makes the least direct gap 2.56 eV, as in HSE06. The band gap in HSE06 is 2.53 eV, and without phonons nothing is absorbed between the two.", "The transition across r²SCAN+rVV10's least direct gap, at the zone-boundary point k = (0.5, −0.5, 0), is weak: its Kane energy 2|p|²/m is 0.01 eV, as a mean over polarisations. The first transition at that point whose mean Kane energy is 1 eV or more lies 1.51 eV higher.", "Some polarisation reaches 1 per μm at 2.56 eV, and at 2.65 eV all of them do, a spread of 0.10 eV. The first polarisation lies at 36° from b and the last at 23° from c, 88° apart.", "Up to 10 eV, the mean ε₂, smoothed by 0.1 eV, has 8 peaks, of which the lowest in energy and the most prominent are 0.67 at 2.7 eV, 13 at 4.4 eV, 3.1 at 6.3 eV and 4.4 at 7.4 eV.", "The mean index rises by 0.2127 from 656 to 486 nm, for an Abbe number of 5.7, which doesn't count, since the crystal absorbs at or near those wavelengths.", "Sunlight (AM1.5G) offers 5.8 mA/cm² above the band gap of 2.53 eV, of which a film 500 nm thick on a mirror, with no reflection at its front, absorbs 4.3. With only the radiative loss of a perfect absorber with that gap, a film's efficiency would be 8.8%.", "Spin–orbit coupling, which is left out, narrows the least direct gap by 0.16 eV, and may move the onsets by as much.", "The remaining notes are on the crystal's structure and ground state.", "The crystal's relaxation moved far from the starting structure."]}, "run_times": {"this_property": ["HSE06 single point with band energies (10 atoms, 60 k-points, bands at 8 k-points): 16 s on 16 vCPUs (Intel Xeon).", "r²SCAN+rVV10 single point with independent-particle optics (10 atoms, 96 k-points, 48-point k-mesh for the optics, 88 bands, k·p interpolation between the k-points): 1.9 min on 4 vCPUs (Intel Xeon).", "r²SCAN+rVV10 single point with independent-particle optics (10 atoms, 96 k-points, 1 k-point for the optics, 26 empty bands): 58 s on 4 vCPUs (Intel Xeon).", "Together these used 16 vCPU-minutes."]}}